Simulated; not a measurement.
{"formula": "Ti3O5(OH)2", "space_group": "C2/m", "property": "an insulator's gap by GW with its levels iterated, and r²SCAN's screening held", "method": {"name": "evGW₀, starting from the crystal as relaxed in r²SCAN+rVV10", "program": "VASP 6.6.1; our DFT code", "as_run": ["evGW₀, by VASP on top of our DFT code's G₀W₀, on the structure that r²SCAN+rVV10 relaxed in our DFT code, without spin–orbit coupling or phonons. The levels in G are iterated, while the orbitals and the screening stay r²SCAN's."], "by_quantity": ["band gap, least direct gap: evGW₀"], "in_general": "The quasiparticle levels are put back into the Green's function until they reproduce themselves, while the orbitals and the screening stay r²SCAN's. That suits s and p semiconductors, and fails where r²SCAN's bands are poor. Spin–orbit coupling and phonons are left out. On nine simple solids it missed measured gaps, with phonons' effect removed, by 0.1 eV on average and 0.4 at worst. Those tests extrapolated the basis, where this calculation takes our DFT code's correction for it, and their errors needn't hold where compact d or f levels form a band edge. Our DFT code calculates the first step and VASP the further cycles. Our own scripts extrapolate the first step in k-points, apply our DFT code's correction for the incomplete basis, add the cycles' change, and interpolate onto denser bands."}, "notes": ["evGW₀, by VASP on top of our DFT code's G₀W₀, on the structure that r²SCAN+rVV10 relaxed in our DFT code, without spin–orbit coupling or phonons. The levels in G are iterated, while the orbitals and the screening stay r²SCAN's."], "caution": "Some of these results are doubtful; see the notes after them.", "values": {"band_gap_by_evGW₀_in_eV": 5.53, "least_direct_gap_by_evGW₀_in_eV": 5.57}, "structure": {"cell": {"a": 15.793, "b": 3.724, "c": 9.412, "beta": 98.29}, "sites": [["Ti", "4i", 0.1229, 0, 0.349], ["Ti", "4i", 0.1736, 0, 0.0172], ["Ti", "4i", 0.2286, 0, 0.7162], ["O", "4i", 0.0131, 0, 0.3581], ["O", "4i", 0.0779, 0, 0.1165], ["O", "4i", 0.133, 0, 0.8322], ["O", "4i", 0.1695, 0, 0.545], ["O", "4i", 0.2393, 0, 0.244], ["O", "4i", 0.2936, 0, 0.9545], ["O", "4i", 0.3467, 0, 0.6699], ["H", "4i", 0.0163, 0, 0.104], ["H", "4i", 0.044, 0, 0.6983]], "relaxed_in": "r²SCAN+rVV10", "starting_structure": "a calculated one from the Materials Project"}, "notes_on_the_results": {"notes": ["Band gap by evGW₀: 5.53 eV, indirect, from a point near k = (0.1, 0.17, 0.4) to the zone-boundary point k = (1, 0, −0.5). The least direct gap is 5.57 eV, at the zone-boundary point k = (0, 0, 0.5). Other k-points, in another valley or along a flat band, lie so near an edge in energy that whether the gap is direct is too close to tell. Taken at face value, the valence band is 0.03 eV lower at the zone-boundary point k = (0, 0, 0.5) than at a point near k = (0.1, 0.17, 0.4), and the conduction band is about as high at the zone-boundary point k = (1, 0, 0) as at the zone-boundary point k = (1, 0, −0.5). Here k is in the reciprocal axes of the conventional cell.", "Between the two edge states r²SCAN gives a gap of 3.57 eV, one step of GW from it gives 5.03 and evGW₀ gives 5.53.", "One step keeps only the share Z of the correction, 0.73 at the top and 0.74 at the bottom.", "Convergence: the first step is our DFT code's, extrapolated in its k-mesh, and with that program's own correction for its incomplete basis, which VASP's cycles lack. What the cycles add to it is VASP's, on 10 k-points with the screening cut off at 100 eV. The numerical error is about ±0.27 eV, its largest part from the first step. That error's share from the basis isn't measured for this crystal, but is taken as 40% of G₀W₀'s correction for it, and at least 0.25 eV, with more for the cycles.", "The compact d levels of Ti converge very slowly with the basis in GW, so where they form a band edge, the gap rests on our DFT code's correction for that basis, and may be off by a few tenths of an eV. But its accuracy isn't established for Ti, where the error may be larger."], "on_the_method": {"caveats": ["The compact d levels of Ti converge very slowly with the basis in GW, so where they form a band edge, the gap rests on our DFT code's correction for that basis, and may be off by a few tenths of an eV. But its accuracy isn't established for Ti, where the error may be larger.", "The numerical error is about ±0.27 eV, its largest part from the first step. That error's share from the basis isn't measured for this crystal, but is taken as 40% of G₀W₀'s correction for it, and at least 0.25 eV, with more for the cycles."], "uncertainty_of_the_calculation": {"band gap": "0.27 eV"}}}, "run_times": {"this_calculation": ["Our DFT code, G₀W₀@r²SCAN quasiparticle energies with their ground state (24 atoms, 10 k-points, 702 bands, 100 eV screening cutoff): 47 s on 4 vCPUs (AMD EPYC).", "Our DFT code, G₀W₀@r²SCAN quasiparticle energies with their ground state (24 atoms, 24 k-points, 702 bands, 100 eV screening cutoff): 34 s on 16 vCPUs (AMD EPYC).", "Our DFT code, G₀W₀@r²SCAN quasiparticle energies without the basis correction, with their ground state (24 atoms, 24 k-points, 702 bands, 100 eV screening cutoff): 3.5 min on 16 vCPUs (Intel Xeon).", "Our DFT code, G₀W₀@r²SCAN quasiparticle energies with the basis correction, with their ground state (24 atoms, 24 k-points, 491 bands, 100 eV screening cutoff): 33 s on 16 vCPUs (Intel Xeon).", "Our DFT code, r²SCAN+rVV10 single point with band energies (24 atoms, 36 k-points, bands at 10 k-points): 5 s on 16 vCPUs (AMD EPYC).", "Our DFT code, r²SCAN+rVV10 single point with band energies (24 atoms, 36 k-points, bands at 2 k-points): 6 s on 4 vCPUs (AMD EPYC)."]}}